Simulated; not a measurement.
{"formula": "TlSbS2", "space_group": "P-1", "property": "band gap under pressure", "method": {"name": "r²SCAN+rVV10, from cells of slightly less and more volume with the shape and atoms relaxed, at 0 K", "program": "dft", "known_error": "In our tests of r²SCAN on nine mostly stiff crystals without moments, the gap's dE/d ln V was on average 1.0 eV from the measured one and its dE/dP 7 meV per GPa, though a soft crystal's error per GPa can be many times that."}, "notes": ["The slopes leave out spin–orbit coupling, which can change them.", "The remaining notes are on the crystal's structure and ground state.", "The gap in r²SCAN+rVV10 is typically 20 to 30% too narrow, by our tests."], "structure": {"cell": {"a": 6.148, "b": 6.319, "c": 11.78, "alpha": 101.37, "beta": 97.6, "gamma": 104.03}, "sites": [["Tl", "2i", 0.0606, 0.3087, 0.1613], ["Tl", "2i", 0.3987, 0.7169, 0.5841], ["Sb", "2i", 0.095, 0.2168, 0.6556], ["Sb", "2i", 0.468, 0.7854, 0.0939], ["S", "2i", 0.0877, 0.1824, 0.4058], ["S", "2i", 0.1271, 0.2134, 0.8803], ["S", "2i", 0.4863, 0.8125, 0.8613], ["S", "2i", 0.499, 0.7795, 0.3251]], "relaxed_in": "r²SCAN+rVV10", "starting_structure": "a measured one from the Crystallography Open Database"}, "values": {"gap_slope_with_pressure_meV_per_GPa": -162, "gap_slope_with_log_volume_eV": 4.16, "least_direct_gap_slope_with_log_volume_eV": 3.95, "hydrostatic_bulk_modulus_GPa": 25.6}, "ground_state": {"method": "r²SCAN+rVV10", "program": "dft", "energy_above_hull_meV_per_atom": 0, "band_gap_eV": 1.5, "band_gap_with_spin_orbit_eV": 1.45, "magnetic_order": "none"}, "notes_on_the_results": {"notes": ["With 2% less and more volume (steps of 0.02 in ln V), and the shape and atoms relaxed, the pressure changes by +0.55 and −0.48 GPa, which is a bulk modulus of 25.6 GPa. Each 1% of volume changes a by 0.34%, b by 0.43% and c by 0.21%, and the angles too.", "The r²SCAN+rVV10 gap changes by −85 meV when squeezed and by +81 meV when stretched, so dE/d ln V is 4.16 eV and dE/dP is −162.3 meV per GPa.", "The least direct gap changes by −81 meV when squeezed and by +77 meV when stretched, so its dE/d ln V is 3.95 eV and its dE/dP is −154.1 meV per GPa."]}, "run_times": {"this_property": ["r²SCAN+rVV10 relaxation in a fixed cell, 11 runs (16 atoms, 108 k-points): from 34 s (4 steps) to 57 s (7 steps) on 16 vCPUs (AMD EPYC), summing to 8.0 min.", "r²SCAN+rVV10 single point with band energies, 3 runs (16 atoms, 24 k-points): from 12 s to 16 s (both of those: bands at 57 k-points) on 16 vCPUs (AMD EPYC), summing to 42 s.", "Together these used 2.3 vCPU-hours."]}}